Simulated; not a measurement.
{"subject": "a clean grain boundary", "material": "Re (hcp)", "boundary": "(22-43)[1-100] symmetric tilt boundary", "method": "Plane-wave PAW DFT in our DFT code, at 0 K, without vibrations or spin–orbit coupling. The cell is a periodic bicrystal of 74 atoms, with two equivalent boundaries about 12 Å apart. r²SCAN relaxed its atoms (to 0.01 eV/Å, from a shaken start in place of the program's test for saddles) and its third vector, with the other two held at r²SCAN's bulk lattice. The boundary's energy is the bicrystal's excess over the perfect crystal, on the same k-points in the plane. The work of separation is the energy to part one boundary into two faces in the same repeat, so it has no plastic work and no larger reconstruction. The faces are as the cut leaves them, and may keep part of the boundary. r²SCAN relaxed the faces on a coarser mesh, and their energy is on the bicrystal's. The values in PBEsol and RPBE are single points on r²SCAN's structures, scaled evenly to each method's own bulk volume. The bicrystal's mesh has 78 k-points, a Gaussian smearing of 0.15 eV is extrapolated to none, and the smooth cutoff's middle is 450 eV in r²SCAN, 450 eV in PBEsol and 450 eV in RPBE. The search for lower electronic states was on for these energies.", "search": "Potentials only proposed the structures. 8,958 trials, many with annealing, varied the grains' slide and the boundary's number of atoms, in repeats of up to 2 coincidence cells. Most ran on the learned potential NEP89, and the learned potential PET-MAD ranked the best. The first two searches, which were independent, did not end on the same energy. r²SCAN relaxed 6 candidates, and this is the lowest that ended soundly, or the simplest within 0.003 J/m² plus 0.7% of it. The cut is the weakest that the potential found among 74 flat and wavy ones, with the two weakest compared in r²SCAN.", "lab_check": "This sort missed its lab check, of clean boundaries in metals. The median of three of our higher-energy boundaries stood for a polycrystal. The energies were measured hot, and ours are at 0 K. Works of separation are unchecked.", "our_tests": "These are of samples from all our crystals. Of 62 boundaries searched again, about three times as long and from other seeds, 4 fell by 3 to 5% in energy and no other by over 1%. In 30, grains 1.7 times as thick changed the energy by 1.3% on average (at most 6.5%), and the excess volume by 0.03 Å (10% of its mean). Relaxing 13 again, with no symmetry and the program's own tolerances and test for saddles, left 12 within 0.5%, while one grain of the other transformed. On six, VASP's r²SCAN was within 3% of our DFT code's in the work of separation, and in the energy within 4%, or 0.003 J/m² for a twin of 0.02.", "doubts": ["Some of these results are doubtful; see the notes after them."], "geometry": {"relation": "The upper grain is the lower one turned by 180° about the boundary's normal.", "disorientation_deg": 50, "lower_grain's_directions": {"x": "[1-100]", "y": "[11-2-4]"}, "r²SCAN_lattice_constants_A": [2.758, 2.758, 4.462], "in_series": ["symmetric tilt about [1-100], at 130° (the tilt angle, which is 0° on (0001))", "twins by 180° about the boundary's normal"]}, "boundary_energy_J_m2": {"r²SCAN": 1.579, "PBEsol": 1.736, "RPBE": 1.536}, "work_of_separation_J_m2": {"r²SCAN": 5.9, "PBEsol": 6.21, "RPBE": 5.1}, "agreement": "The methods agree on the sign of the boundary's energy, and span 13% of r²SCAN's value. The methods agree on the sign of the work of separation, and span 19% of r²SCAN's value.", "r²SCAN_plain_faces": {"about": "r²SCAN relaxed the perfect crystal's slab, 14 Å thick or more and in its smallest repeat, at the flat cut on this plane that the potential found weakest. Where the grains' planes differ, it's the mean of their two slabs. The work to those faces is the work of that cleaving less the boundary's energy.", "work_of_cleaving_the_perfect_crystal_J_m2": 7.41, "work_of_separation_to_those_faces_J_m2": 5.83}, "r²SCAN_form": {"about": "A bond joins atoms within 3.32 Å. An atom is disturbed if its nearest shells, of twelve or more atoms, lie, as a root mean square, over a tenth of the shortest bond from their places in either grain. A hole's radius is the distance from its middle to the nearest nucleus. Counts are for one boundary.", "excess_volume_A3_per_A2": 0.16, "repeat_in_coincidence_cells": 1, "repeat's_area_A2": 47.0, "the_boundary's_plane_is": "no mirror or glide plane", "disturbed_atoms_per_nm2": 29.8, "net_bonds_missing_per_nm2": 2.1, "bonds_cut_in_separation_per_nm2": 55.3, "shortest_distances_A": {"bicrystal": {"Re–Re": 2.46}, "bulk": {"Re–Re": 2.74}}, "roomiest_hole's_radius_A": {"bicrystal": 2.16, "bulk": 1.94}}, "r²SCAN_sites": {"about": "The 12 most disturbed of the boundary's unlike sites, and then the bulk's.", "columns": ["element", "height_over_the_boundary_A", "in_each_repeat", "bonds", "shortest_bond_A", "mean_bond_A", "voronoi_volume_A3", "bader_charge_e"], "rows": [["Re", 0.0, 1, 14, 2.65, 2.96, 17.2, -0.02], ["Re", 0.61, 2, 11, 2.46, 2.7, 14.4, 0.01], ["Re", 0.0, 1, 12, 2.61, 2.76, 14.7, -0.01], ["Re", 0.69, 2, 12, 2.57, 2.81, 15.4, 0.01], ["Re", 1.75, 2, 11, 2.46, 2.7, 14.4, -0.06], ["Re", 1.44, 2, 12, 2.58, 2.86, 16.4, 0.01], ["Re", 1.32, 2, 12, 2.56, 2.75, 14.5, 0.0], ["Re", 2.77, 2, 12, 2.56, 2.78, 14.8, -0.06], ["Re", 2.06, 2, 12, 2.64, 2.76, 14.8, -0.01], ["Re", 2.87, 2, 12, 2.56, 2.8, 15.3, 0.0], ["Re", 4.06, 2, 12, 2.58, 2.75, 14.5, -0.02], ["Re", 2.58, 2, 12, 2.61, 2.74, 14.4, 0.02], ["Re", "bulk", null, 12, 2.74, 2.75, 14.7, 0.0]]}, "r²SCAN_other_forms": [{"repeat_in_coincidence_cells": 1, "boundary_energy_J_m2": 1.625, "excess_volume_A3_per_A2": 0.1}, {"repeat_in_coincidence_cells": 2, "boundary_energy_J_m2": 1.646, "excess_volume_A3_per_A2": 0.2}], "r²SCAN_structure": {"about": "The relaxed bicrystal, in Cartesian Å. One boundary lies at z = 11.74, and the other at about 0.", "cell": [[4.777, 0.0, 0.0], [2.389, 9.836, 0.0], [0.0, 0.0, 23.471]], "atoms": ["Re 3.58 4.75 0.00", "Re 3.58 9.78 0.00", "Re 4.73 7.19 0.61", "Re 2.28 2.51 0.69", "Re 1.38 5.18 1.32", "Re 3.84 0.60 1.44", "Re 2.32 7.84 1.75", "Re 4.59 3.18 2.06", "Re 3.78 5.77 2.58", "Re 4.68 8.58 2.77", "Re 1.41 1.15 2.87", "Re 2.20 3.72 3.31", "Re 6.15 6.37 3.79", "Re 2.24 9.00 4.06", "Re 3.81 1.70 4.17", "Re 4.61 4.25 4.63", "Re 3.81 6.99 4.99", "Re 4.60 9.51 5.28", "Re 1.44 2.27 5.45", "Re 2.22 4.92 5.87", "Re 6.22 7.56 6.28", "Re 4.60 0.33 6.46", "Re 3.81 2.85 6.75", "Re 4.61 5.59 7.10", "Re 3.81 8.14 7.57", "Re 2.24 0.83 7.68", "Re 1.38 3.47 7.94", "Re 2.20 6.11 8.42", "Re 6.19 8.69 8.87", "Re 4.68 1.25 8.97", "Re 3.78 4.07 9.16", "Re 4.59 6.66 9.68", "Re 2.32 1.99 9.98", "Re 3.84 9.23 10.30", "Re 1.38 4.65 10.41", "Re 2.28 7.32 11.05", "Re 4.73 2.64 11.12", "Re 3.58 5.09 11.74", "Re 3.58 0.06 11.74", "Re 2.43 2.64 12.35", "Re 4.89 7.32 12.43", "Re 5.79 4.65 13.06", "Re 3.32 9.23 13.17", "Re 4.85 1.99 13.49", "Re 2.57 6.66 13.79", "Re 3.39 4.07 14.31", "Re 2.49 1.25 14.50", "Re 5.76 8.69 14.60", "Re 4.97 6.11 15.05", "Re 1.01 3.47 15.53", "Re 4.93 0.83 15.79", "Re 3.35 8.14 15.90", "Re 2.56 5.59 16.37", "Re 3.36 2.85 16.72", "Re 2.57 0.33 17.01", "Re 5.73 7.56 17.19", "Re 4.95 4.92 17.60", "Re 0.95 2.27 18.02", "Re 2.57 9.51 18.19", "Re 3.36 6.99 18.48", "Re 2.56 4.25 18.84", "Re 3.35 1.70 19.30", "Re 4.93 9.00 19.42", "Re 5.79 6.37 19.68", "Re 4.97 3.72 20.16", "Re 0.98 1.15 20.60", "Re 2.49 8.58 20.71", "Re 3.39 5.77 20.90", "Re 2.57 3.18 21.42", "Re 4.85 7.84 21.72", "Re 3.32 0.60 22.03", "Re 5.79 5.18 22.15", "Re 4.89 2.51 22.78", "Re 2.43 7.19 22.86"]}, "notes_on_the_results": {"doubts": ["The grains are distorted even in their middles (an atom's neighbours lie up to 0.14 Å from their places), so the two boundaries interact. ", "Its other forms may differ from it only in their grains' thickness."]}, "run_times": ["search for the boundary's low forms, on the learned potential NEP89 (in LAMMPS) and the learned potential PET-MAD, 4 runs: 862 to 1,146 s each on 16 vCPUs (AMD EPYC, Intel Xeon).", "r²SCAN relaxation of the bulk, in our DFT code (2 atoms): 26 s on 16 vCPUs (AMD EPYC).", "r²SCAN relaxation of one form of the boundary, with single points of it and of the perfect crystal, in our DFT code, 4 runs (74 to 80 atoms): 301 to 792 s each on 16 vCPUs (AMD EPYC, Intel Xeon).", "r²SCAN relaxation of one form of the boundary, with single points of it and of the perfect crystal, in our DFT code, 2 runs (78 to 154 atoms): 26 to 37 s each on one H100.", "r²SCAN single points of the bicrystal and the perfect crystal, in our DFT code, 3 runs (74 to 154 atoms): 58 to 72 s each on one H100.", "search for the weakest cut, on the learned potential PET-MAD (74 atoms): 111 s on 16 vCPUs (AMD EPYC).", "r²SCAN relaxation and single point of the cleaved cell, in our DFT code, 3 runs (46 to 74 atoms): 28 to 57 s each on one H100.", "PBEsol relaxation of the bulk, in our DFT code (2 atoms): 17 s on 16 vCPUs (AMD EPYC).", "PBEsol single points of the bicrystal and the perfect crystal, in our DFT code (74 atoms): 26 s on one H100.", "PBEsol single point of the cleaved cell, in our DFT code (74 atoms): 30 s on one H100.", "RPBE relaxation of the bulk, in our DFT code (2 atoms): 18 s on 16 vCPUs (AMD EPYC).", "RPBE single points of the bicrystal and the perfect crystal, in our DFT code (74 atoms): 23 s on one H100.", "RPBE single point of the cleaved cell, in our DFT code (74 atoms): 39 s on one H100.", "search for the perfect crystal's weakest flat cut, on the learned potential PET-MAD (46 atoms): 43 s on 8 vCPUs (AMD EPYC)."]}